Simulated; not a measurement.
{"formula": "Rb2CeBr8", "space_group": "C2/m", "property": "band gap", "method": {"name": "HSE06, without phonons or spin–orbit coupling, but for the values that name the coupling", "program": "dft", "known_error": "In our three tests on gaps that end in an empty f level, HSE06 without spin–orbit coupling lay 0 to 1.1 eV above the measured optical gap."}, "notes": ["Coordinates of k are in the reciprocal axes of the conventional cell.", "The remaining notes are on the crystal's structure and ground state.", "r²SCAN leaves the 4f electron of trivalent Ce at the Fermi level, which can make an insulator a metal. A partly filled 4f shell has several states in r²SCAN, and a calculation can end in one that is up to 0.1 eV per atom above the lowest."], "caution": "The crystal's structure or ground state is in some doubt; see the notes after the results.", "structure": {"cell": {"a": 11.42, "b": 10.981, "c": 8.314, "beta": 121.68}, "sites": [["Rb", "4i", 0.2093, 0, 0.6189], ["Ce", "2a", 0, 0, 0], ["Br", "4i", 0.284, 0, 0.2748], ["Br", "4i", 0.4384, 0, 0.0816], ["Br", "8j", 0.0303, 0.1719, 0.7781]], "relaxed_in": "r²SCAN+rVV10", "starting_structure": "a calculated one from the Alexandria database"}, "values": {"band_gap_eV": 2.18, "gap_type": "indirect, but nearly direct", "valence_top_at": "zone-boundary point k = (0, 1, 0)", "conduction_bottom_at": "zone-boundary point k = (1, 0, −0.5)", "least_direct_gap_eV": 2.21, "least_direct_gap_at": "zone-boundary point k = (0, 1, 0)", "band_gap_with_spin_orbit_eV": 2.1}, "ground_state": {"method": "r²SCAN+rVV10", "program": "dft", "energy_above_hull_meV_per_atom": 72, "band_gap_eV": 0.99, "magnetic_order": "none"}, "notes_on_the_results": {"notes": ["The gap with spin–orbit coupling is HSE06's, less the 0.08 eV that the coupling takes from the gap in r²SCAN on this structure.", "The remaining notes are on the crystal's structure and ground state.", "Its Ce comes out tetravalent, with no moment, which is doubtful in a compound without N, O, F or Cl: in our tests Ce was trivalent in all 30 such compounds that had a gap and a measured structure, though most of their formulas ask for that. So the real crystal, if it exists, may have moments on Ce, and then a narrower gap or none, whatever the method's usual error."]}, "run_times": {"this_property": ["HSE06 single point with band energies (11 atoms, 36 k-points, bands at 6 k-points): 2.0 min on 32 vCPUs (Intel Xeon).", "r²SCAN single point, 2 runs (11 atoms): 5 s (24 k-points) and 30 s (100 k-points) on 4 vCPUs.", "r²SCAN single point with band energies (11 atoms, 24 k-points, bands at 69 k-points): 21 s on 16 vCPUs (Intel Xeon).", "r²SCAN single point with band energies (11 atoms, 24 k-points, bands at 22 k-points): 8 s on 4 vCPUs (AMD EPYC).", "r²SCAN+SOC single point with band energies (11 atoms, 24 k-points, with a search for the band edges over many further k-points): 19 s on 16 vCPUs (Intel Xeon).", "Together these used 77 vCPU-minutes.", "Of these, the runs added for a study of the band edges with spin–orbit coupling (methods run: r²SCAN, r²SCAN+SOC) used 14 vCPU-minutes.", "A calculation may also rest on runs that weren't added for it."]}}